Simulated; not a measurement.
{"formula": "ZrTiIr2As2", "space_group": "Pm", "property": "relaxed structure and formation energy", "method": {"name": "r²SCAN", "program": "our DFT code", "known_error": "On compounds other than oxides and halides in our tests, it missed measured formation enthalpies by 0.06 eV per atom and volumes by 1.6% on average. Its competing phases and elements may have used any of our builds. Put on one zero, their energies agreed within 0.13 meV per atom in nine of ten, but about one magnetic run in fifty ended in another state."}, "notes": ["A learned potential took the relaxation's first steps, and DFT finished it. No distortion of lower symmetry was looked for, except any that an order of spins or orbitals brings, so the crystal may be unstable against one.", "The values with spin–orbit coupling rest on a further run, with no atom moved. All the others leave it out. In our tests on six compounds, our DFT code and VASP differed by 0.01 eV per atom on average in the coupling's effect on the formation energy.", "The hull is built from a list of measured and predicted phases of these elements, in the same method. Most of those were relaxed by a learned potential and then loosely by DFT, which in a few left the potential's cell as it was.", "In our tests the cohesive energies of 22 transition metals missed by 0.4 eV per atom on average, and a compound carries its elements' errors in proportion.", "A label such as Zr1 counts that element's sites, in the structure's order.", "Our list of phases has no other structure of this formula, so none was compared.", "With spin–orbit coupling a gap in r²SCAN is usually too narrow, so it needn't be nearer the real one than the gap without."], "caution": "Some of these results are doubtful; see the notes after them.", "structure": {"cell": {"a": 8.51, "b": 4.253, "c": 12.754, "beta": 109.44}, "sites": [["Zr", "1a", 0, 0, 0], ["Zr", "1a", 0.2512, 0, 0.4964], ["Zr", "1a", 0.5031, 0, 0.9989], ["Zr", "1b", 0.1236, 0.5, 0.7458], ["Ti", "1a", 0.7466, 0, 0.4942], ["Ti", "1b", 0.3778, 0.5, 0.2491], ["Ti", "1b", 0.6262, 0.5, 0.7442], ["Ti", "1b", 0.8749, 0.5, 0.2503], ["Ir", "1a", 0.1877, 0, 0.8737], ["Ir", "1a", 0.4425, 0, 0.369], ["Ir", "1a", 0.6862, 0, 0.8655], ["Ir", "1a", 0.93, 0, 0.3709], ["Ir", "1b", 0.0662, 0.5, 0.1317], ["Ir", "1b", 0.3231, 0.5, 0.6247], ["Ir", "1b", 0.568, 0.5, 0.13], ["Ir", "1b", 0.8035, 0.5, 0.616], ["As", "1a", 0.126, 0, 0.2507], ["As", "1a", 0.3786, 0, 0.7472], ["As", "1a", 0.6268, 0, 0.249], ["As", "1a", 0.8699, 0, 0.7421], ["As", "1b", 0.2525, 0.5, 0.0027], ["As", "1b", 0.5012, 0.5, 0.4933], ["As", "1b", 0.7513, 0.5, 0.9978], ["As", "1b", 0.9954, 0.5, 0.495]], "relaxed_in": "r²SCAN", "before_relaxation": {"source": "a calculated one from the Open Quantum Materials Database", "space_group": "Pm", "cell": {"a": 8.562, "b": 4.28, "c": 12.835, "beta": 109.43}, "sites": [["Zr", "1a", 0, 0, 0], ["Zr", "1a", 0.2513, 0, 0.4961], ["Zr", "1a", 0.5033, 0, 0.9989], ["Zr", "1b", 0.1234, 0.5, 0.7453], ["Ti", "1a", 0.7468, 0, 0.4942], ["Ti", "1b", 0.3783, 0.5, 0.2492], ["Ti", "1b", 0.6262, 0.5, 0.7442], ["Ti", "1b", 0.8752, 0.5, 0.2503], ["Ir", "1a", 0.1877, 0, 0.8735], ["Ir", "1a", 0.4431, 0, 0.3689], ["Ir", "1a", 0.686, 0, 0.8652], ["Ir", "1a", 0.93, 0, 0.3706], ["Ir", "1b", 0.0667, 0.5, 0.1319], ["Ir", "1b", 0.3235, 0.5, 0.6246], ["Ir", "1b", 0.5683, 0.5, 0.1303], ["Ir", "1b", 0.8033, 0.5, 0.6159], ["As", "1a", 0.1266, 0, 0.2507], ["As", "1a", 0.3784, 0, 0.7471], ["As", "1a", 0.6271, 0, 0.2489], ["As", "1a", 0.8699, 0, 0.742], ["As", "1b", 0.2527, 0.5, 0.0027], ["As", "1b", 0.5012, 0.5, 0.4931], ["As", "1b", 0.7515, 0.5, 0.9978], ["As", "1b", 0.9953, 0.5, 0.4947]]}}, "values": {"formation_energy_eV_per_atom": -1.003, "energy_above_hull_meV_per_atom": 11, "cohesive_energy_eV_per_atom": 6.06, "band_gap_eV": 0.89, "gap_is_direct": true, "least_direct_gap_eV": 0.89, "density_g_per_cm3": 10.27, "volume_Å3_per_atom": 18.14, "magnetic_order": "none", "formation_energy_with_spin_orbit_eV_per_atom": -0.992, "band_gap_with_spin_orbit_eV": 0.73, "least_direct_gap_with_spin_orbit_eV": 0.73, "dimensions_of_bonding": 3, "is_polar": true, "nearest_neighbours_Å": {"Ti–Ir": 2.52, "Ir–As": 2.53, "Zr–Ir": 2.62}, "neighbours": {"Zr1, Zr2, Zr3 and Zr4": "4 Ir at 2.62 to 2.68 Å and 6 As at 2.96 to 3.10 Å", "Ti1, Ti2, Ti3 and Ti4": "4 Ir at 2.52 to 2.58 Å and 6 As at 2.94 to 3.05 Å", "Ir1": "4 Zr (3 at 2.62 and 1 at 2.63 Å) and 4 As (2 at 2.63, 1 at 2.64 and 1 at 2.67 Å) [IrAs₄ tetrahedron]", "Ir2, Ir4 and Ir8": "4 As at 2.53 to 2.61 Å, 3 Ti at 2.55 to 2.58 Å and 1 Zr at 2.65 to 2.68 Å [IrAs₄ tetrahedron]", "Ir3, Ir5 and Ir7": "4 As at 2.55 to 2.66 Å, 2 Ti at 2.55 to 2.58 Å and 2 Zr at 2.65 to 2.66 Å [IrAs₄ tetrahedron]", "Ir6": "1 Ti at 2.52 Å, 4 As (2 at 2.59, 1 at 2.61 and 1 at 2.73 Å) and 3 Zr (2 at 2.63 and 1 at 2.65 Å) [IrAs₄ tetrahedron]", "As1 and As6": "4 Ir at 2.53 to 2.61 Å, 2 Zr at 2.96 to 3.02 Å and 4 Ti at 2.94 to 3.02 Å", "As2": "4 Ir (1 at 2.55, 2 at 2.59 and 1 at 2.64 Å), 2 Ti at 3.00 Å and 4 Zr (1 at 3.02 and 3 at 3.03 Å)", "As3": "4 Ir (2 at 2.53 and 2 at 2.56 Å), 5 Ti (1 at 2.95, 2 at 2.99 and 2 at 3.00 Å) and 1 Zr at 3.01 Å", "As4 and As8": "4 Ir at 2.56 to 2.73 Å, 3 Ti at 2.94 to 3.00 Å and 3 Zr at 3.02 to 3.10 Å", "As5": "4 Ir (3 at 2.63 and 1 at 2.64 Å), 1 Ti at 2.96 Å and 5 Zr (4 at 3.02 and 1 at 3.09 Å)", "As7": "4 Ir (1 at 2.65 and 3 at 2.66 Å), 4 Zr (2 at 2.99 and 2 at 3.00 Å) and 2 Ti at 3.04 and 3.05 Å"}, "lowest_mixture_of_other_formulas": [{"formula": "TiIrAs", "space_group": "F-43m", "share_of_atoms": 0.5, "formation_energy_eV_per_atom": -0.967, "structure_is_by_analogy": true}, {"formula": "ZrIrAs", "space_group": "F-43m", "share_of_atoms": 0.5, "formation_energy_eV_per_atom": -1.063, "structure_is_from": "the Materials Project"}], "energy_above_that_mixture_meV_per_atom": 11}, "notes_on_the_results": {"notes": ["Through their 6 As, Zr1 and Zr3 each share faces with 4 Ir, edges with 6 Zr and 6 Ti, and corners with 5 Zr (Zr–As–Zr 179 to 180°), 1 Ti and 12 Ir. Through its 6 As, Zr2 shares faces with 4 Ir, edges with 4 Zr and 8 Ti, and corners with 2 Zr (Zr–As–Zr 179 to 180°), 4 Ti and 12 Ir. Through its 6 As, Zr4 shares faces with 4 Ir, edges with 8 Zr and 4 Ti, and corners with 6 Ti and 12 Ir. Through its 6 As, Ti1 shares faces with 4 Ir, edges with 4 Zr and 8 Ti, and corners with 6 Zr and 12 Ir. Through their 6 As, Ti2 and Ti4 each share faces with 4 Ir, edges with 6 Zr and 6 Ti, and corners with 1 Zr, 5 Ti (Ti–As–Ti 180°) and 12 Ir. Through its 6 As, Ti3 shares faces with 4 Ir, edges with 8 Zr and 4 Ti, and corners with 4 Zr, 2 Ti (Ti–As–Ti 180°) and 12 Ir. Through its 4 As, each Ir shares faces with 1 to 4 Zr and 0 to 3 Ti, and corners with 4 to 9 Zr, 3 to 8 Ti and 12 Ir (Ir–As–Ir 106 to 113°).", "The formation energy is relative to ω-Zr (lower in r²SCAN than its usual form), ω-Ti (lower in r²SCAN than its usual form), fcc Ir and black As (not its usual form).", "No moments survive from a start with parallel spins.", "The band gap is direct, at Γ.", "Its band edges weren't searched for again with spin–orbit coupling, so its gap with that may be too wide.", "At its size, the gap in r²SCAN is typically 20 to 40% too narrow, by our tests, and can be under half the real one."]}, "run_times": {"relaxation_and_ground_state": ["The learned potential PET-MAD, first guess at the structure, which DFT may not use (24 atoms): 13 s on 4 vCPUs (AMD EPYC).", "Our DFT code, r²SCAN single point, 3 runs (24 atoms): from 19 s (24 k-points, spin-polarised) to 31 s (144 k-points) on 16 vCPUs (AMD EPYC), summing to 79 s.", "Our DFT code, r²SCAN single point (24 atoms, 24 k-points): 30 s on 4 vCPUs (AMD EPYC).", "Our DFT code, r²SCAN relaxation (24 atoms, 48 k-points, 4 steps): 28 s on 16 vCPUs (AMD EPYC).", "Our DFT code, r²SCAN single point with band energies, 2 runs (24 atoms, 60 k-points): 18 s (bands at 5 k-points) and 59 s (bands at 116 k-points) on 16 vCPUs (AMD EPYC).", "Our DFT code, r²SCAN+SOC single point with band energies (24 atoms, 24 k-points, bands at 11 k-points): 53 s on 16 vCPUs (AMD EPYC).", "Together these used 66 vCPU-minutes."]}}